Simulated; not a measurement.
{"formula": "BaCu2Zn2", "space_group": "C2/c", "property": "plasma frequency and Fermi velocity", "method": {"name": "r²SCAN", "program": "The DFT code and BoltzTraP2 26.3.1", "known_error": "In our tests on 28 metals, its plasma frequencies missed the measured ones by 13% in the median and were mostly too high, most of all in the magnets Fe and FeSn, at 1.7 and 2.6 times the measured."}, "notes": ["BoltzTraP2 interpolated the bands from 2001 irreducible k-points. The sums over the Fermi surface are at 300 K, without spin–orbit coupling. The plasma frequency is Drude's, unscreened. All electrons are taken to have one mean free path λ, which isn't calculated. Correlations that make electrons heavier are left out."], "values": {"plasma_frequency_eV": 3.56, "rms_fermi_velocity_1e5_m_per_s": 4.59, "resistivity_times_mean_free_path_1e-16_ohm_m2": 19.1, "lowest_plasma_frequency_eV": 3.44, "highest_plasma_frequency_eV": 3.74, "resistivity_times_mean_free_path_along_best_axis_1e-16_ohm_m2": 17.7, "resistivity_times_mean_free_path_along_worst_axis_1e-16_ohm_m2": 20.0}, "structure": {"cell": {"a": 11.642, "b": 6.438, "c": 7.621, "beta": 131.97}, "sites": [["Ba", "4e", 0, 0.129, 0.25], ["Cu", "8f", 0.0872, 0.4039, 0.9869], ["Zn", "8f", 0.1955, 0.3378, 0.8016]], "relaxed_in": "r²SCAN", "starting_structure": "a calculated one from the Alexandria database"}, "ground_state": {"method": "r²SCAN", "program": "dft", "energy_above_hull_meV_per_atom": 50, "magnetic_order": "none"}, "notes_on_the_results": {"notes": ["The plasma frequency is 3.74 eV at 8° from the normal to the bc plane, 3.51 at 8° from c and 3.44 along b, with a root mean square of 3.56. On their own k-mesh, these sums have 0.49 states per eV and atom at the Fermi level.", "The resistivity times λ is 17.7 × 10⁻¹⁶ Ω m² at 2° from the normal to the bc plane, 19.7 at 2° from c and 20.0 along b, with a harmonic mean of 19.1."]}, "run_times": {"this_property": ["r²SCAN single point with band energies, 8 runs (10 atoms, 6×6×6 k-mesh): from 14 s (bands at 100 k-points) to 39 s (bands at 1,001 k-points) on 16 vCPUs (AMD EPYC), summing to 3.3 min.", "BoltzTraP2, band interpolation and Boltzmann transport, 4 runs (10 atoms, 4 bands): from 4 s (100 irreducible k-points) to 19 s (2,001 irreducible k-points) on 4 vCPUs (AMD EPYC), summing to 34 s.", "Together these used 56 vCPU-minutes."]}}